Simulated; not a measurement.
{"formula": "SnP2O3Cl8", "space_group": "P-1", "property": "surface energy and band edges", "of": {"face": "(0 0 1)", "termination": "half a plane of Cl, with half a plane of Cl at 1.29 Å and P at 1.85 Å beneath it as cut"}, "method": {"name": "r²SCAN+rVV10 on a slab, with HSE06 for the band edges that are marked so", "program": "dft", "known_error": "In our tests on ten faces, ionisation energies were on average 0.4 eV off in HSE06 and 0.8 in r²SCAN, and up to 1.1 and 1.7 too low (MgO), and seven faces' affinities 0.3 and 0.4 eV off on average, and up to 0.9 and 1.2; the surface energy is untested."}, "notes": ["Layers, chains or molecules can stay where the learned potential left them, with forces under the limit, so the outer atoms' moves are unsure.", "The cut isn't flat, but goes round some atoms.", "The cut breaks no bond between nearest neighbours.", "The slab is bare and stoichiometric. A learned potential (PET-OMat) chose its cut and starting positions, from which r²SCAN+rVV10 relaxed it, with its middle held. A reconstruction may have been missed.", "The values leave out spin–orbit coupling.", "The remaining notes are on the crystal's structure and ground state.", "In a crystal of molecules, the gap in r²SCAN+rVV10 was typically 35 to 45% narrower than by G₀W₀ in our tests."], "structure": {"cell": {"a": 8.445, "b": 8.791, "c": 10.476, "alpha": 69.91, "beta": 71.09, "gamma": 65.12}, "sites": [["Sn", "2i", 0.094, 0.2085, 0.2598], ["P", "2i", 0.2148, 0.7865, 0.4349], ["P", "2i", 0.2256, 0.8065, 0.8731], ["O", "2i", 0.0527, 0.8096, 0.8639], ["O", "2i", 0.1393, 0.8034, 0.5824], ["O", "2i", 0.1459, 0.9378, 0.3201], ["Cl", "2i", 0.0423, 0.4883, 0.7987], ["Cl", "2i", 0.1826, 0.5865, 0.4113], ["Cl", "2i", 0.2189, 0.7965, 0.0651], ["Cl", "2i", 0.2528, 0.1777, 0.4222], ["Cl", "2i", 0.2777, 0.0156, 0.7573], ["Cl", "2i", 0.3359, 0.1735, 0.0687], ["Cl", "2i", 0.4293, 0.6065, 0.8194], ["Cl", "2i", 0.4794, 0.7194, 0.4018]], "relaxed_in": "r²SCAN+rVV10", "starting_structure": "a measured one from the Crystallography Open Database", "slab": {"atoms": 84, "thickness_A": 28.9, "surface_cell": {"a": 8.44, "b": 8.79, "gamma": 65.1}}}, "values": {"surface_energy_J_per_m2": 0.11, "ionisation_energy_eV": 7.29, "electron_affinity_eV": 3.48, "ionisation_energy_hse06_eV": 7.91, "electron_affinity_hse06_eV": 3.17, "gap_at_face_eV": 3.81, "tensile_surface_stress_averaged_over_directions_N_per_m": 0.0, "outer_atoms_move_out_from_slab_middle_A": {"Cl": 0.03}}, "ground_state": {"method": "r²SCAN+rVV10", "program": "dft", "energy_above_hull_meV_per_atom": 0, "magnetic_order": "none"}, "run_times": {"this_property": ["The learned potential PET-OMat, first guess at the structure, which DFT may not use (28 atoms): 19 s on 4 vCPUs (AMD EPYC).", "The learned potential PET-OMat, screening and relaxations of candidate slabs, 3 runs (at most 128 atoms): from 2.5 min (1 face) to 15 min (13 faces) on 16 vCPUs (AMD EPYC), summing to 20 min.", "r²SCAN+rVV10 relaxation in a fixed cell, 6 runs (4 k-points, cell with vacuum): from 6.9 min (56 atoms, 7 steps) to 14 min (56 atoms, 12 steps) on 16 vCPUs, summing to 58 min.", "r²SCAN+rVV10 single point, 12 runs: from 19 s (28 atoms, 24 k-points) to 3.1 min (84 atoms, 6 k-points, cell with vacuum) on 16 vCPUs, summing to 16 min.", "r²SCAN+rVV10 single point with band energies, 4 runs: from 16 s (28 atoms, 12 k-points, bands at 1 k-point) to 7.8 min (84 atoms, 6 k-points, bands at 17 k-points, cell with vacuum) on 16 vCPUs, summing to 21 min.", "HSE06 single point with band energies (28 atoms, 12 k-points, bands at 1 k-point): 2.8 min on 32 vCPUs (AMD EPYC).", "HSE06 single point, 3 runs (56 atoms, 4 k-points, cell with vacuum): 47 min to 2.3 h each on 16 vCPUs, summing to 4.3 h.", "Together these used 100 vCPU-hours.", "These runs were for 3 cuts of its faces together."]}}